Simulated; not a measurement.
{"formula": "PtSc4Se2S", "space_group": "P2/m", "property": "electric field gradients and quadrupole couplings", "method": {"name": "r²SCAN", "program": "dft", "known_error": "In our tests on 74 crystals, 83 quadrupole couplings of various elements lay typically 10% from the measured ones, and within 25% four times in five, though small ones can be far off."}, "notes": ["The gradients are for atoms at rest. Vzz is the tensor's principal value of largest size. A coupling is the size of eQVzz/h, for the isotope's tabulated quadrupole moment Q (Stone, IAEA, INDC(NDS)-0833, 2021). A site's number counts its element's sites in the structure's order.", "Spin–orbit coupling is left out, which can move the gradients at and beside Pt. In our tests it moved some heavy elements' by next to nothing, and Bi's in Bi₂Se₃ by over half."], "caution": "Some of these results are doubtful; see the notes after them.", "structure": {"cell": {"a": 6.697, "b": 3.768, "c": 6.711, "beta": 109.24}, "sites": [["Pt", "1a", 0, 0, 0], ["Sc", "2m", 0.233, 0, 0.7454], ["Sc", "2n", 0.2301, 0.5, 0.2392], ["Se", "1e", 0.5, 0.5, 0], ["Se", "1g", 0.5, 0, 0.5], ["S", "1f", 0, 0.5, 0.5]], "relaxed_in": "r²SCAN", "starting_structure": "a calculated one from the Alexandria database"}, "values": {"sites": {"Pt": {"Vzz_1e21_V_per_m2": null}, "Sc1": {"Vzz_1e21_V_per_m2": -2.3, "asymmetry": 0.33, "Vzz_axis": "along its bonds to Pt and Se", "isotope": "45Sc", "quadrupole_coupling_size_MHz": 12.2, "highest_NQR_line_MHz": 2.59}, "Sc2": {"Vzz_1e21_V_per_m2": 1.43, "asymmetry": 0.1, "Vzz_axis": "along its bonds to S and Se", "isotope": "45Sc", "quadrupole_coupling_size_MHz": 7.61, "highest_NQR_line_MHz": 1.63}, "Se1": {"Vzz_1e21_V_per_m2": 2.63, "asymmetry": 0.15}, "Se2": {"Vzz_1e21_V_per_m2": 2.61, "asymmetry": 0.36}, "S": {"Vzz_1e21_V_per_m2": -1.01, "asymmetry": 0.55, "isotope": "33S", "quadrupole_coupling_size_MHz": 1.69, "highest_NQR_line_MHz": 0.888}}}, "ground_state": {"method": "r²SCAN", "program": "dft", "energy_above_hull_meV_per_atom": 74, "magnetic_order": "none"}, "notes_on_the_results": {"notes": ["In 10²¹ V/m², Vzz comes out as −25.3 (asymmetry 0.51) at Pt. That isn't given as a value, since it's what is left of large parts that cancel, on which our codes have disagreed.", "At Se1, Se2 and S, a coarser mesh of k-points may change the gradient by up to a quarter, or by 0.04 × 10²¹ V/m² where it is small."]}, "run_times": {"this_property": ["r²SCAN single point with electric field gradients, 2 runs (8 atoms): 18 s (1,152 k-points) and 43 s (2,376 k-points) on 16 vCPUs."]}}